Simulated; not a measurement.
{"formula": "CuAuNb2S4", "space_group": "P-3m1", "property": "band gap under pressure", "method": {"name": "r²SCAN, from cells of slightly less and more volume with the shape and atoms relaxed, at 0 K", "program": "dft", "known_error": "In our tests of r²SCAN on nine mostly stiff crystals without moments, the gap's dE/d ln V was on average 1.0 eV from the measured one and its dE/dP 7 meV per GPa, though a soft crystal's error per GPa can be many times that."}, "notes": ["The remaining notes are on the crystal's structure and ground state.", "r²SCAN puts Cu's and Ag's filled d levels too high, so such a compound's gap is typically 0.6 to 1.1 eV too narrow, and can close.", "With spin–orbit coupling a gap in r²SCAN is usually too narrow, so it needn't be nearer the real one than the gap without."], "caution": "Some of these results are doubtful; see the notes after them.", "values": {"gap_slope_with_pressure_meV_per_GPa": -22.0, "gap_slope_with_log_volume_eV": 2.22, "least_direct_gap_slope_with_log_volume_eV": -0.01, "hydrostatic_bulk_modulus_GPa": 101}, "structure": {"cell": {"a": 3.353, "c": 15.095}, "sites": [["Cu", "1a", 0, 0, 0], ["Au", "1b", 0, 0, 0.5], ["Nb", "2d", "1/3", "2/3", 0.2445], ["S", "2c", 0, 0, 0.1418], ["S", "2c", 0, 0, 0.3463]], "relaxed_in": "r²SCAN", "starting_structure": "a calculated one from the Open Quantum Materials Database"}, "ground_state": {"method": "r²SCAN", "program": "dft", "energy_above_hull_meV_per_atom": 56, "band_gap_eV": 0.1, "band_gap_with_spin_orbit_eV": 0.0, "magnetic_order": "none"}, "notes_on_the_results": {"notes": ["With 1% less and more volume (steps of 0.01 in ln V), and the shape and atoms relaxed, the pressure changes by +1.03 and −0.99 GPa, which is a bulk modulus of 101 GPa. Each 1% of volume changes a by 0.46% and c by 0.09%.", "The r²SCAN gap changes by −22 meV when squeezed and by +22 meV when stretched, so dE/d ln V is 2.22 eV and dE/dP is −22.0 meV per GPa.", "The least direct gap changes by 0 meV when squeezed and by 0 meV when stretched, so its dE/d ln V is −0.01 eV and its dE/dP is 0.1 meV per GPa.", "A slope of under 1 eV in the volume is within the method's error, so even its sign is unsure.", "Spin–orbit coupling closes the gap in r²SCAN, so these values, which leave it out, may be far off."]}, "run_times": {"this_property": ["r²SCAN relaxation in a fixed cell, 4 runs (8 atoms, 288 k-points): from 6 s (1 step) to 10 s (3 steps) on 4 vCPUs (AMD EPYC), summing to 31 s.", "r²SCAN relaxation in a fixed cell (8 atoms, 288 k-points, 3 steps): 7 s on 16 vCPUs (AMD EPYC).", "r²SCAN single point with band energies, 3 runs (8 atoms, 162 k-points, bands at 119 k-points): 10 to 27 s each on 4 vCPUs, summing to 63 s.", "Together these used 8.1 vCPU-minutes."]}}